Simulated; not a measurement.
{"formula": "Mo2Se3S", "space_group": "P3m1", "property": "point defect", "of": {"defect": "interstitial H"}, "method": {"name": "HSE06 supercell at one k-point, with the atoms held where r²SCAN+rVV10 left them after a search in PBEsol, and corrected for its size", "program": "VASP 6.6.1, with our DFT code for the band gap and the permittivities, and pydefect 0.10.1 for the correction", "known_error": "Hydrogen's levels were 0.09 eV from measured ones on average in eight semiconductors."}, "notes": ["Charges from +1 to −1 were calculated, in a supercell of 54 atoms whose images lie 9.8 Å apart. There, at one mean-value k-point, away from Γ, VASP relaxed 13 defect structures with PBEsol, and then, with r²SCAN+rVV10, the best at each charge that the defect held. A relaxation stops, often at its first step in the second functional, once it is predicted to gain under 4 meV more in the first or 8 meV in the second, and that gain is counted. One that runs out of steps may have up to 50 meV left. The size correction (after Kumagai and Oba) uses a static permittivity of 6.6 to 16.1 by axis.", "Only its likeliest places were calculated, so a lower one may have been missed. Only the nearest neighbours are listed, so longer bonds may be left out."], "caution": "The crystal's structure or ground state is in some doubt; see the notes after the results.", "values": {"host_band_gap_eV": 1.22, "stable_charges": [1, 0], "transition_levels": [{"charges": "+1/0", "above_valence_band_eV": 1.0, "below_conduction_band_eV": 0.22}]}, "structure": {"cell": {"a": 3.271, "c": 12.923}, "sites": [["Mo", "1a", 0, 0, 0], ["Mo", "1b", "1/3", "2/3", 0.4902], ["Se", "1a", 0, 0, 0.361], ["Se", "1a", 0, 0, 0.6193], ["Se", "1b", "1/3", "2/3", 0.8699], ["S", "1b", "1/3", "2/3", 0.117]], "relaxed_in": "r²SCAN+rVV10", "starting_structure": "a calculated one from the Open Quantum Materials Database"}, "ground_state": {"method": "r²SCAN+rVV10", "program": "our DFT code", "energy_above_hull_meV_per_atom": 7, "magnetic_order": "none"}, "notes_on_the_results": {"notes": ["VASP then ran HSE06 on four of the defect's structures and on the perfect cell, with the atoms held. Those are the states that were stable in r²SCAN or might become so, and the hybrid hasn't tested any other charge. The valence-band top is the perfect cell's highest level, moved by r²SCAN's step from its k-point to the true top, and the gap of 1.2 eV is HSE06's by our DFT code.", "As the Fermi level rises through the gap, the defect's charge goes from +1 to 0. (+1/0) lies 1.00 eV above the valence-band top and 0.22 eV below the conduction-band bottom. No negative state was found to be stable in the gap (though the crossing (0/−1) lies only 0.13 eV inside the conduction band).", "Counting from the valence-band top, the study from r²SCAN+rVV10's energies, in the same gap, has (+1/−1) at 1.05 eV.", "At a charge of +1, it has 1 S at 1.35 Å. At a charge of 0, with one unpaired electron and 64% of the atoms' spin on two Mo, it has 1 S at 1.38 Å.", "The remaining notes are on the crystal's structure and ground state.", "At its size, the gap in r²SCAN+rVV10 is typically 20 to 40% too narrow, by our tests, and can be under half the real one."]}, "run_times": {"this_property": ["Our DFT code, r²SCAN single point, 2 runs (6 atoms): 4 s (98 k-points) and 7 s (432 k-points) on 4 vCPUs (AMD EPYC).", "Our DFT code, r²SCAN single point with band energies, 3 runs (6 atoms, 225 k-points): from 5 s (bands at 12 k-points) to 13 s (bands at 123 k-points) on 4 vCPUs (AMD EPYC), summing to 27 s.", "Our DFT code, HSE06 single point with band energies (6 atoms, 144 k-points, bands at 2 k-points): 42 s on 16 vCPUs (AMD EPYC).", "Our DFT code, HSE06 single point (6 atoms, 144 k-points): 31 s on 16 vCPUs (AMD EPYC).", "Our DFT code, r²SCAN DFPT Γ-point phonons, permittivity and Born charges with their ground state (6 atoms, 225 k-points, 225-point k-mesh for the density and further k-points of its own for the field's response): 28 s on 16 vCPUs (AMD EPYC).", "pydefect, finite-size charge corrections, 20 runs: 2 to 4 s each on 4 vCPUs (AMD EPYC), summing to 55 s.", "Its runs, timed or not, include those on the perfect crystal, and the semilocal search for the defect's structures."]}}